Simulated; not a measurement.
{"formula": "InAsSe3", "space_group": "C2/m", "property": "point defect", "of": {"defect": "As on In's site"}, "method": {"name": "DD-RSH-CAM supercell at one k-point, with the atoms held where r²SCAN+rVV10 left them after a search in PBEsol, and corrected for its size", "program": "VASP 6.6.1, with our DFT code for the band gap and the permittivities, and pydefect 0.10.1 for the correction"}, "notes": ["Charges from +2 to 0 were calculated, in a supercell of 50 atoms whose images lie 10.6 Å apart. There, at one mean-value k-point, away from Γ, VASP relaxed eleven defect structures with PBEsol, and then, with r²SCAN+rVV10, the best at each charge that the defect held. A relaxation stops, often at its first step in the second functional, once it is predicted to gain under 4 meV more in the first or 8 meV in the second, and that gain is counted. One that runs out of steps may have up to 50 meV left. The size correction (after Kumagai and Oba) uses a static permittivity of 5.8 to 12.4 by axis, from our DFT code's perturbation theory with r²SCAN. That functional gives this crystal a direct gap of only 0.45 eV, so the permittivity is a rough one, from a coarse k-mesh that avoids the points of high symmetry.", "Only the nearest neighbours are listed, so longer bonds may be left out."], "caution": "Some of these results are doubtful; see the notes after them.", "structure": {"cell": {"a": 16.908, "b": 3.679, "c": 10.614, "beta": 117.26}, "sites": [["In", "4i", 0.1568, 0, 0.3894], ["As", "4i", 0.441, 0, 0.2337], ["Se", "4i", 0.1451, 0, 0.9233], ["Se", "4i", 0.3182, 0, 0.4097], ["Se", "4i", 0.4313, 0, 0.8148]], "relaxed_in": "r²SCAN+rVV10", "starting_structure": "a calculated one from the Alexandria database"}, "values": {"host_band_gap_eV": 1.2, "stable_charges": [1, 0], "further_charges_may_be_stable": true, "transition_levels": [{"charges": "+1/0", "above_valence_band_eV": 0.09, "below_conduction_band_eV": 1.11}]}, "ground_state": {"method": "r²SCAN+rVV10", "program": "our DFT code", "energy_above_hull_meV_per_atom": 102, "magnetic_order": "none"}, "notes_on_the_results": {"notes": ["Those differ slightly, which adds to the error of any difference between the runs, and can by itself fail a check.", "VASP then ran DD-RSH-CAM on three of the defect's structures and on the perfect cell, with the atoms held. Those are the states that were stable in r²SCAN or might become so, and the hybrid hasn't tested any other charge. The valence-band top is the perfect cell's highest level, moved by r²SCAN's step from its k-point to the true top, and the gap of 1.2 eV is DD-RSH-CAM's by our DFT code. DD-RSH-CAM's share of exact exchange falls from 100% at short range to 14% at long range, which is the inverse of the crystal's electronic permittivity, and is half way between at 0.4 Å.", "As the Fermi level rises through the gap, the defect's charge goes from +1 to 0. (+1/0) lies 0.09 eV above the valence-band top and 1.11 eV below the conduction-band bottom. No negative state was found to be stable in the gap.", "Counting from the valence-band top, the study from r²SCAN+rVV10's energies, in HSE06's gap of 0.9 eV, has no level in the gap.", "At a charge of +1, with one unpaired electron and 79% of the atoms' spin on four Se and one As, it has 5 Se at 2.39 to 2.67 Å, where In had 5 Se at 2.64 to 2.71 Å, and lies 0.3 Å off the site. At a charge of 0, it has 5 Se at 2.42 to 2.83 Å, where In had 5 Se at 2.64 to 2.71 Å, and lies 0.5 Å off the site, and one Se atom has moved 0.7 Å towards the defect's site.", "No run was made at a negative charge, since the search stops where PBEsol shows no level of the defect's own for more electrons, so such a state isn't ruled out.", "The level (+1/0) lies so near the valence-band top that the charge +1 may not be stable.", "The remaining notes are on the crystal's structure and ground state.", "In r²SCAN+rVV10, a gap as narrow as this crystal's is often half the real one, or less."], "on_the_method": {"known_error": "This sort of defect wasn't checked systematically, but donors' levels deeper than 0.1 eV were 0.4 eV from measured ones on average, and anion vacancies' 0.2 eV."}}, "run_times": {"this_property": ["Our DFT code, r²SCAN DFPT permittivity and Born charges with their ground state (10 atoms, 144 k-points, further k-points of its own for the field's response): 2.6 min on 16 vCPUs (Intel Xeon).", "Our DFT code, RPA@r²SCAN dielectric matrix at one q-point with its ground state (10 atoms, 3 k-points, 1,224 empty bands, 150 eV screening cutoff): 41 s on 16 vCPUs (Intel Xeon).", "Our DFT code, DD-RSH-CAM single point (10 atoms, 81 k-points): 4.4 min on 16 vCPUs (Intel Xeon).", "Our DFT code, DD-RSH-CAM's screened stand-in single point with band energies (10 atoms, 81 k-points, bands at 8 k-points): 3.6 min on 16 vCPUs (AMD EPYC).", "Our DFT code, r²SCAN single point, 2 runs (10 atoms): 11 s (36 k-points) and 21 s (144 k-points) on 4 vCPUs (AMD EPYC).", "Our DFT code, r²SCAN single point with band energies, 2 runs (10 atoms, 81 k-points): 9 s (bands at 52 k-points) and 15 s (bands at 132 k-points) on 16 vCPUs (AMD EPYC).", "Our DFT code, r²SCAN single point with band energies, 3 runs (10 atoms, 81 k-points, bands at 10 k-points): 13 to 17 s each on 4 vCPUs (AMD EPYC), summing to 44 s.", "Our DFT code, HSE06 single point with band energies (10 atoms, 81 k-points, bands at 8 k-points): 4.2 min on 16 vCPUs (AMD EPYC).", "Our DFT code, r²SCAN single point with band energies (10 atoms, 81 k-points, bands at 4 k-points): 19 s on 4 vCPUs (Intel Xeon).", "Our DFT code, r²SCAN DFPT permittivity and Born charges with their ground state (10 atoms, 36 k-points): 2.7 min on 16 vCPUs (AMD EPYC).", "Our DFT code, r²SCAN DFPT Γ-point phonons with their ground state (10 atoms, 36 k-points): 16 min on 16 vCPUs (Intel Xeon).", "pydefect, finite-size charge corrections, 10 runs: 2 to 3 s each on 4 vCPUs (AMD EPYC), summing to 28 s.", "Its runs, timed or not, include those on the perfect crystal, and the semilocal search for the defect's structures."]}}